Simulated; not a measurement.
{"formula": "LaMgAl3", "space_group": "I-4m2", "property": "plasma frequency and Fermi velocity", "method": {"name": "r²SCAN", "program": "The DFT code and BoltzTraP2 26.3.1", "known_error": "In our tests on 28 metals, its plasma frequencies missed the measured ones by 13% in the median and were mostly too high, most of all in the magnets Fe and FeSn, at 1.7 and 2.6 times the measured."}, "notes": ["BoltzTraP2 interpolated the bands from 3112 irreducible k-points. The sums over the Fermi surface are at 300 K, without spin–orbit coupling. The plasma frequency is Drude's, unscreened. All electrons are taken to have one mean free path λ, which isn't calculated. Correlations that make electrons heavier are left out."], "values": {"plasma_frequency_eV": 3.18, "rms_fermi_velocity_1e5_m_per_s": 4.48, "resistivity_times_mean_free_path_1e-16_ohm_m2": 23.8, "lowest_plasma_frequency_eV": 3.08, "highest_plasma_frequency_eV": 3.36, "resistivity_times_mean_free_path_along_best_axis_1e-16_ohm_m2": 20.5, "resistivity_times_mean_free_path_along_worst_axis_1e-16_ohm_m2": 25.8}, "structure": {"cell": {"a": 4.422, "c": 11.474}, "sites": [["La", "2a", 0, 0, 0], ["Mg", "2c", 0, 0.5, 0.25], ["Al", "2d", 0, 0.5, 0.75], ["Al", "4e", 0, 0, 0.3894]], "relaxed_in": "r²SCAN", "starting_structure": "a calculated one from the Alexandria database"}, "ground_state": {"method": "r²SCAN", "program": "dft", "energy_above_hull_meV_per_atom": 24, "magnetic_order": "none"}, "notes_on_the_results": {"notes": ["The plasma frequency is 3.08 eV in the ab plane and 3.36 along c, with a root mean square of 3.18. On their own k-mesh, these sums have 0.43 states per eV and atom at the Fermi level.", "The resistivity times λ is 25.8 × 10⁻¹⁶ Ω m² in the ab plane and 20.5 along c, with a harmonic mean of 23.8."]}, "run_times": {"this_property": ["r²SCAN single point with band energies, 6 runs (5 atoms, 400 k-points): from 9 s (bands at 87 k-points) to 26 s (bands at 320 k-points) on 4 vCPUs (AMD EPYC), summing to 2.0 min.", "r²SCAN single point with band energies, 3 runs (5 atoms, 400 k-points): from 7 s (bands at 444 k-points) to 23 s (bands at 3,112 k-points) on 16 vCPUs (AMD EPYC), summing to 43 s.", "BoltzTraP2, band interpolation and Boltzmann transport, 5 runs (5 atoms, 4 bands): from 6 s (87 irreducible k-points) to 67 s (3,112 irreducible k-points) on 4 vCPUs (Intel Xeon), summing to 97 s.", "Together these used 26 vCPU-minutes."]}}